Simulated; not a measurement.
{"formula": "SiO2", "space_group": "P3_221", "property": "Seebeck coefficient against doping and temperature", "of": {"carriers": "electrons"}, "method": {"name": "Boltzmann equation at a constant relaxation time, on HSE06's bands with spin–orbit coupling, as our own script fitted them to its levels and r²SCAN's", "program": "The DFT code and BoltzTraP2 26.3.1", "known_error": "In our only tests with gaps over 1 eV in r²SCAN, on three oxides and TiCoSb, whose gaps reach 2.2 eV, it fell short of all 14 measured coefficients, typically by a third."}, "notes": ["BoltzTraP2 interpolated the bands from 113 k-points that symmetry leaves distinct, and misses further points near the edges by about 2 meV.", "Each mass is that of one parabolic band with as many electrons and the same conductivity or Seebeck coefficient.", "The values without an axis are for grains of all orientations side by side.", "While one sign of carrier conducts, the coefficient depends on how the relaxation time changes with energy, and not on its length. The second set of values has scattering in proportion to the density of states, which in doped crystals missed measurements by more, nearly always falling short, and sometimes had the wrong sign.", "The highest power factor is sought among the dopings of 10¹⁷ to 10²¹ per cm³ that give the coefficient the carriers' own sign, and leave the Fermi level within 0.5 eV of the gap.", "Doping only moves the Fermi level in the static crystal's bands, which is crude at 10²¹ per cm³. Phonon drag and polarons are left out, and whether the crystal can be so doped or so heated isn't calculated.", "The remaining notes are on the crystal's structure and ground state.", "The gap in r²SCAN is typically 20 to 30% too narrow, by our tests."], "caution": "Some of these results are doubtful; see the notes after them.", "values": {"net_doping_per_cm3": [1e+18, 1e+19, 1e+20, 1e+21], "seebeck_coefficient_microvolt_per_K": {"300 K": [-403, -212, -68, null], "600 K": [-493, -297, -123, null], "900 K": [-546, -349, -165, null]}, "seebeck_coefficient_with_scattering_by_density_of_states_microvolt_per_K": {"300 K": [-354, -170, -45, null], "600 K": [-446, -252, -89, null], "900 K": [-498, -302, -124, null]}, "seebeck_coefficient_by_axis_microvolt_per_K": {"a": {"300 K": [-403, -212, -68, null], "600 K": [-493, -297, -123, null], "900 K": [-546, -349, -165, null]}, "c": {"300 K": [-403, -212, -68, null], "600 K": [-493, -298, -123, null], "900 K": [-546, -349, -165, null]}}, "conductivity_over_relaxation_time_1e18_per_ohm_m_s": {"300 K": [0.056, 0.56, 5.5, null], "600 K": [0.055, 0.55, 5.4, null], "900 K": [0.054, 0.54, 5.3, null]}, "conductivity_over_relaxation_time_by_axis_1e18_per_ohm_m_s": {"a": {"300 K": [0.056, 0.56, 5.4, null], "600 K": [0.055, 0.55, 5.4, null], "900 K": [0.054, 0.54, 5.3, null]}, "c": {"300 K": [0.057, 0.57, 5.6, null], "600 K": [0.056, 0.56, 5.5, null], "900 K": [0.055, 0.55, 5.4, null]}}, "fermi_level_above_the_conduction_band_bottom_eV": {"300 K": [-0.06, 0.01, 0.15, null], "600 K": [-0.17, -0.04, 0.14, null], "900 K": [-0.3, -0.11, 0.11, null]}, "conductivity_mass_in_electron_masses": {"300 K": [0.5, 0.5, 0.52, null], "600 K": [0.51, 0.51, 0.52, null], "900 K": [0.52, 0.52, 0.53, null]}, "seebeck_mass_in_electron_masses": {"300 K": [0.49, 0.5, 0.5, null], "600 K": [0.5, 0.5, 0.5, null], "900 K": [0.5, 0.5, 0.5, null]}, "highest_power_factor_over_relaxation_time_1e10_W_per_m_K2_s": {"300 K": 3.0, "600 K": 8.2, "900 K": 15}, "doping_at_that_power_factor_per_cm3": {"300 K": 3e+19, "600 K": 9e+19, "900 K": 2e+20}, "seebeck_coefficient_at_that_power_factor_microvolt_per_K": {"300 K": -130, "600 K": -133, "900 K": -136}, "gap_of_these_bands_eV": 7.78}, "structure": {"cell": {"a": 4.922, "c": 5.417}, "sites": [["Si", "3a", 0.4692, 0, "2/3"], ["O", "6c", 0.1446, 0.7313, 0.5485]], "relaxed_in": "r²SCAN", "starting_structure": "a measured one from the Crystallography Open Database"}, "ground_state": {"method": "r²SCAN", "program": "dft", "energy_above_hull_meV_per_atom": 0, "magnetic_order": "none"}, "notes_on_the_results": {"notes": ["The bands are r²SCAN's, corrected by a fit to HSE06's own levels at 61 k-points. Near the edges the fit misses a point that is left out of it by about 1 meV, on average.", "The bands have a gap of 7.78 eV, against a gap of 6.60 eV in r²SCAN with spin–orbit coupling.", "Within 0.3 eV of their bottom, the conduction bands have minima at Γ (one valley).", "A null Seebeck coefficient at one doping is where the Fermi level would lie over 0.5 eV beyond the gap, which wasn't calculated."]}, "run_times": {"this_property": ["r²SCAN+SOC single point with band energies, 2 runs (9 atoms, 5×5×5 k-mesh): 12 s (bands at 55 k-points) and 27 s (bands at 94 k-points) on 16 vCPUs (AMD EPYC).", "r²SCAN+SOC single point with band energies, 2 runs (9 atoms, 5×5×5 k-mesh): 31 s (bands at 4 k-points) and 35 s (bands at 13 k-points) on 4 vCPUs (Intel Xeon).", "Gaussian-process model of a hybrid's correction to the bands, 3 runs: 2 s each on 4 vCPUs (AMD EPYC), summing to 6 s.", "HSE06+SOC single point with band energies, 2 runs (9 atoms, 4×4×4 k-mesh, light settings): 5.7 min (bands at 20 k-points) and 17 min (bands at 28 k-points) on 16 vCPUs (AMD EPYC).", "BoltzTraP2, band interpolation and Boltzmann transport (9 atoms, 14 bands, 113 irreducible k-points): 10 s on 4 vCPUs (AMD EPYC).", "BoltzTraP2, band interpolation and search for valleys (9 atoms, 14 bands, 113 irreducible k-points): 4 s on 4 vCPUs (AMD EPYC).", "Together these used 6.3 vCPU-hours."]}}